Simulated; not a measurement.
{"material": "anatase TiO₂ with 1 La for Ti and 1 F for O in 8 formula units, in the lowest arrangement found, stress-free", "wanted": "its permittivity, soft modes and gap, as a capacitor's dielectric", "series": ["anatase TiO₂ with 1 M for Ti and 1 F for O in 8 formula units, in the lowest arrangement found, stress-free: M changes", "anatase TiO₂ with 1 La for Ti in 8 formula units, made neutral, in the lowest arrangement found, stress-free: what makes it neutral changes", "anatase TiO₂ with n times 1 La for Ti and 1 F for O, in the lowest arrangement found, stress-free: the share changes"], "method": "Plane-wave PAW DFT in VASP 6.6.1 (a patched build, r10), at 0 K and without spin, in a neutral periodic cell, Ti₇LaO₁₅F. It has a cutoff of 600 eV, mostly the GW potentials, a correction for Pulay stress, and 8 k-points, moved a quarter of a step off Γ. The learned potential PET-MAD relaxed all 5 distinct arrangements of the added and missing atoms. It then searched for distortions from 184 shaken starts, and PBEsol relaxed its lowest minimum. The arrangements had two searches, of which the second and longer favoured symmetric ones, and replaced the first only if PBEsol put it 3 meV per formula unit lower. Each functional relaxed the atoms and the lattice itself, and went on downhill wherever a vibration at Γ was unstable, alone or with a strain, whose stiffness was taken from the learned potential. So only distortions with this cell's period were tried. Force constants are by central differences: along all 69 directions in PBEsol, and along the soft and polar ones (17 in r²SCAN+rVV10 and 23 in the LDA) in the others, with PBEsol's between the rest. Optical permittivities and Born charges are by perturbation theory, which VASP doesn't have for meta-GGAs. So each permittivity that is labelled r²SCAN+rVV10 has that functional's structure and forces, but PBEsol's optical part and Born charges on that structure. For fields of 1 MV/cm, the atoms are relaxed at fixed strain under the field's forces on their zero-field Born charges, with the symmetry that the field leaves. Gaps are on a finer mesh through Γ. A hybrid's is for the r²SCAN+rVV10 structure, as PBEsol's gap there plus the hybrid's change from it on a coarse mesh. The dielectric-dependent hybrid is PBE0 with its share of exact exchange set to 1 over PBEsol's mean optical permittivity there.", "definitions": "Permittivities are relative and at fixed strain, for one domain with classical ions at 0 K, and have no part from moving walls, hopping defects or carriers. a, b and c are the conventional axes of the ideal anatase structure, as this cell deforms them. Where it shears them, values along a, b and c are along the three perpendicular directions that lie nearest to them. A mean is a third of the trace. A numerical range is for every force constant being 0.1 eV/Å² stiffer or softer, and a permittivity is given as over a value where a direction that carries a dipole is too flat to resolve. The permittivity between two fields is the change in electric displacement over the change in field, each applied to the relaxed cell. An axis's soft mode is the lowest transverse vibration that gives at least a tenth of the ions' permittivity along it, or else the one that gives most. Where several give about a tenth, a slight change in the forces can change which that is. A negative frequency is an imaginary one. A polar distortion is one that allows a polarisation which the ions on their ideal sites wouldn't, and may be only a dopant's off-centring. Shifts are from the nearest ideal sites, less the anions' mean shift. Their polarisation has no part from the electrons, and includes that of the atoms that move around a dopant or vacancy, which isn't ferroelectricity. Space groups hold within 0.012 Å, and coordinations are Hoppe's effective ones. A cell's framework is the bonds of the cations on Ti's sites, up to 1.3 times each one's mean length. The cell counts as its phase while it keeps most of the ideal framework's bonds, gains few others, and keeps roughly its shape, so it may be tilted, distorted, or rebuilt around a dopant.", "known_errors": ["Against measurements, where the first method is judged by marks that were set beforehand. In these checks alone, a cell with any polar distortion counts as having a 1/ε of 0, since none of the measured crystals is ferroelectric.", "1/ε of rutile, anatase, SnO₂ and GeO₂ at room temperature, in r²SCAN+rVV10, PBEsol and the LDA: 7 values are off by a mean 27%, 31% and 21%, or with signs −23%, −31% and −19% (mark 20%). That misses.", "1/ε of rutile, titanates and BaZrO₃ under 50 K, in r²SCAN+rVV10, PBEsol and the LDA: 6 values are off by a mean 32%, 49% and 31%, or with signs −27%, −49% and −2.7% (mark 20%). That misses.", "1/ε between undoped oxides or their axes, in r²SCAN+rVV10, PBEsol and the LDA: 20 changes are off by 23%, 24% and 26% of their mean size (mark 50%); the sign is right in 20, 20 and 20 of 20 (mark 80%). That passes. Scored again afterwards, with each polar cell's own permittivity: 20 changes are off by 24%, 26% and 26% of their mean size; the sign is right in 20, 19 and 20 of 20.", "1/ε with doping or alloying, in rutile, perovskites and MgO, where Al in rutile has only a sign, in r²SCAN+rVV10, PBEsol and the LDA: 7 changes are off by 132%, 122% and 136% of their mean size (mark 50%); the sign is right in 8, 5 and 7 of 10 (mark 80%). That misses. Scored again afterwards, with each polar cell's own permittivity: 7 changes are off by 62%, 72% and 63% of their mean size; the sign is right in 8, 6 and 7 of 10.", "SrTiO₃'s permittivity between ±1 MV/cm at room temperature, from a fit that is probably extrapolated, and which of two directions in rutile a field lowers more, in r²SCAN+rVV10, PBEsol and the LDA: 1 value is off by 39%, 54% and 17%, or with signs 39%, 54% and 17% (mark 30%); the sign is right in 1, 1 and 1 of 1 (mark 100%). That misses.", "Undoped oxides' soft modes at room temperature, in r²SCAN+rVV10, PBEsol and the LDA: 11 values are off by a mean 17%, 27% and 15%, or with signs −14%, −27% and −9% (mark 15%). That misses.", "Undoped oxides' lattice constants at room temperature, in r²SCAN+rVV10, PBEsol and the LDA: 12 values are off by a mean 0.2%, 0.3% and 1.2%, or with signs −0.2%, −0.3% and −1.2% (mark 0.5%). That passes.", "Undoped oxides' optical permittivity, which for the first method is PBEsol's on its structure, in r²SCAN+rVV10, PBEsol and the LDA: 7 values are off by a mean 15%, 16% and 15%, or with signs 15%, 16% and 15% (mark 10%). That misses.", "Undoped oxides' gaps, mostly optical ones, in HSE06, the dielectric-dependent hybrid, r²SCAN+rVV10, PBEsol and the LDA: 18 values are off by a mean 8%, 6%, 29%, 42% and 40%, or with signs −2.6%, 3.0%, −29%, −42% and −40% (mark 10%); 11 changes are off by 38%, 20%, 38%, 48% and 43% of their mean size (mark 50%); the sign is right in 10, 11, 10, 9 and 10 of 11 (mark 80%). That passes.", "A ferroelectric cell's permittivity is that of one frozen domain. So a dopant or strain that makes it more polar can lower it here, and yet raise it at room temperature, by bringing the Curie point nearer. No such permittivity has a check against measurements.", "A finer k-mesh moved a soft mode's force constant by up to 0.1 eV/Å² in rutile, anatase and SrTiO₃, which is about 3% of a permittivity of 100, and 30% of one of 1,000. Equivalent axes can differ by as much. Four cases were repeated whole on finer meshes, which moved their gaps by under 1%.", "In the first 63 repeats in Quantum ESPRESSO, with other potentials, PBEsol's 1/ε differed by a median 3%. Soft crystals differed more: KTaO₃'s permittivity was about 330 here and 2,500 there, and BaO's 109 and 75.", "A doped cell is one arrangement, and not an average over them. So the arrangement, and the cell's shape, can decide the sign of a change, and of a trend with the share.", "The learned potential slightly favours polar forms. Of the first 135 cells that were searched again from another seed, two ended lower, by 1 and 4 meV per formula unit. "], "doubts": ["Some of these results are doubtful; see the notes after them."], "mean_static_permittivity": {"PBEsol": 71.3, "LDA": 46.0}, "principal_static_permittivities": {"PBEsol": [28.3, 40.0, 145], "LDA": [25.1, 32.6, 80.3]}, "optical_permittivity_along_a_b_c": {"PBEsol": [5.7, 6.25, 5.75], "LDA": [5.75, 6.3, 5.8]}, "along b (the most polarisable axis in PBEsol)": {"static_permittivity's_numerical_range": {"PBEsol": [125, 191], "LDA": [72.3, "no upper bound"]}, "permittivity_between_fields_of_±1_MV_per_cm": {"PBEsol": 117, "LDA": 74.0}, "polarisation_gained_in_each_field_uC_per_cm2": {"PBEsol": [7.69, 12.82], "LDA": [6.47, 6.47]}, "energy_stored_in_each_field_J_per_cm3": {"PBEsol": [3.34, 3.63], "LDA": [3.05, 3.05]}}, "soft_mode_along_a_b_c_per_cm": {"PBEsol": [128, 49, 235], "LDA": [269, 42, 346]}, "its_share_of_the_ions'_permittivity": {"PBEsol": [0.13, 0.17, 0.13], "LDA": [0.35, 0.16, 0.16]}, "the_cell's_lowest_and_highest_optical_vibration_per_cm": {"PBEsol": [49, 810]}, "gap_eV": {"PBEsol": 2.17, "LDA": 2.17, "HSE06": 3.74, "dielectric-dependent hybrid": 3.74}, "dielectric-dependent_hybrid's_share_of_exact_exchange": 0.169, "space_group": {"r²SCAN+rVV10": "Cm, with a polar distortion", "PBEsol": "P1, with a polar distortion", "LDA": "Cm, with a polar distortion"}, "a_b_c_A": {"PBEsol": [3.775, 3.79, 10.31], "LDA": [3.74, 3.75, 10.245]}, "angles_deg": {"PBEsol": [90.0, 91.2, 89.9], "LDA": [90.0, 91.3, 90.0]}, "volume_per_formula_unit_A3": {"PBEsol": 36.86, "LDA": 35.91}, "mean_polar_shift_of_Ti_along_a_b_c_A": {"PBEsol": [-0.027, 0.009, 0.066], "LDA": [-0.03, 0.0, 0.07]}, "polarisation_of_the_ions'_shifts_by_formal_charges_uC_per_cm2": {"PBEsol": 6.9, "LDA": 7.7}, "changes": {"from": "anatase TiO₂, stress-free", "1000 over the mean static permittivity": {"PBEsol": -5.3, "LDA": -0.7, "methods_agree_on_the_sign": "yes"}, "the permittivity between fields of ±1 MV/cm along the most polarisable axis": {"PBEsol": 54.4, "LDA": 20.9, "methods_agree_on_the_sign": "yes"}, "the gap, in eV": {"PBEsol": 0.03, "LDA": 0.06, "HSE06": 0.05, "dielectric-dependent hybrid": 0.24, "methods_agree_on_the_sign": "yes"}}, "notes_on_the_results": {"doubts": ["In r²SCAN+rVV10, PBEsol and the LDA a vibration that carries a dipole is so soft that the static permittivity along b (the most polarisable axis in PBEsol) is uncertain by more than 20%.", "The functionals end in different space groups, which adds to their differences.", "In PBEsol a field of 1 MV/cm seems to switch the cell to another polarisation or form, which may even lie slightly lower, so the permittivity between the fields includes that jump, and may not be reversible.", "In r²SCAN+rVV10, PBEsol and the LDA the cell is polar, so its permittivity may be a frozen ferroelectric's, and far from that at room temperature."]}, "run_times": ["a search with the learned potential PET-MAD (24 atoms): 151 s on 16 vCPUs (AMD EPYC).", "a search with the learned potential PET-MAD (24 atoms): 186 s on 32 vCPUs (Intel Xeon).", "PBEsol relaxation in VASP, 2 runs (24 atoms): 223 to 297 s each on 16 vCPUs (AMD EPYC).", "PBEsol forces on displaced atoms in VASP, 6 runs (24 atoms): 1,021 to 1,466 s each on 16 vCPUs (AMD EPYC).", "r²SCAN+rVV10 relaxation in VASP (24 atoms): 1,556 s on 16 vCPUs (AMD EPYC).", "PBEsol permittivity and Born charges by perturbation theory in VASP, 2 runs (24 atoms): 972 to 991 s each on 16 vCPUs (AMD EPYC).", "r²SCAN+rVV10 forces on displaced atoms in VASP, 3 runs (24 atoms): 761 to 1,522 s each on 16 vCPUs (AMD EPYC, Intel Xeon).", "r²SCAN+rVV10 relaxation under constant forces in VASP, 3 runs (24 atoms): 493 to 1,299 s each on 16 vCPUs (AMD EPYC).", "r²SCAN+rVV10 levels on a fine mesh in VASP (24 atoms): 480 s on 16 vCPUs (Intel Xeon).", "PBEsol relaxation under constant forces in VASP, 2 runs (24 atoms): 302 to 386 s each on 16 vCPUs (AMD EPYC, Intel Xeon).", "PBEsol levels on a fine mesh in VASP, 2 runs (24 atoms): 213 to 420 s each on 16 vCPUs (AMD EPYC, Intel Xeon).", "LDA relaxation in VASP (24 atoms): 357 s on 16 vCPUs (AMD EPYC).", "LDA forces on displaced atoms in VASP, 5 runs (24 atoms): 146 to 719 s each on 16 vCPUs (AMD EPYC, Intel Xeon).", "LDA permittivity and Born charges by perturbation theory in VASP (24 atoms): 909 s on 16 vCPUs (AMD EPYC).", "LDA relaxation under constant forces in VASP (24 atoms): 309 s on 16 vCPUs (AMD EPYC).", "LDA levels on a fine mesh in VASP (24 atoms): 235 s on 16 vCPUs (AMD EPYC).", "HSE06 single point in VASP (24 atoms): 660 s on 32 vCPUs (AMD EPYC).", "dielectric-dependent hybrid single point in VASP (24 atoms): 420 s on 32 vCPUs (Intel Xeon).", "r²SCAN+rVV10 permittivity and Born charges in finite fields in VASP (24 atoms): 4,634 s on 32 vCPUs (AMD EPYC)."]}